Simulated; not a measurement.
{"formula": "Y3IrAg", "space_group": "Fmmm", "property": "Bader charges", "method": {"name": "r²SCAN, with Bader's analysis of the density", "program": "our DFT code", "known_error": "In our tests on over 100 crystals, our DFT code's and VASP's mean charges of an element differed by 0.01 e in the median, and by about 0.3 e at most, in perchlorates, where our DFT code's match a calculation with all the electrons."}, "notes": ["Sites are numbered by element in the order of the structure's list, and are given only where an element's atoms differ by 0.05 e or more.", "A Bader charge is not an oxidation state: in a salt it's usually smaller, and in an alloy it also counts how the atoms share the space.", "Our own script averages the atoms' charges, and gives any maximum of the density on a bond between two like atoms of a non-metal or metalloid to those atoms.", "Electrons between the atoms, as in an electride, count as an atom's unless the density has a maximum there.", "The values leave out spin–orbit coupling."], "values": {"mean_charges_e": {"Y": 1.46, "Ir": -2.65, "Ag": -1.72}, "charges_of_unlike_sites_e": {"Y1": 1.57, "Y2": 1.4}, "mean_basin_volumes_Å3": {"Y": 18.1, "Ir": 34.1, "Ag": 34.1}}, "structure": {"cell": {"a": 6.367, "b": 9.654, "c": 15.931}, "sites": [["Y", "8i", 0, 0, 0.1979], ["Y", "16m", 0, 0.1876, 0.3946], ["Ir", "8f", 0.25, 0.25, 0.25], ["Ag", "8g", 0.2079, 0, 0]], "relaxed_in": "r²SCAN", "starting_structure": "a calculated one from the Alexandria database"}, "ground_state": {"method": "r²SCAN", "program": "our DFT code", "energy_above_hull_meV_per_atom": 59, "magnetic_order": "none"}, "notes_on_the_results": {"notes": ["The remaining notes are on the crystal's structure and ground state.", "The crystal's relaxation began in space group C2/m with 10 atoms in the primitive cell, and ended within 0.03 Å of the higher symmetry of space group Fmmm."]}, "run_times": {"this_property": ["Our DFT code, r²SCAN single point with Bader charges (10 atoms, 400 k-points): 15 s on 16 vCPUs (AMD EPYC)."]}}